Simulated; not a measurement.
{"formula": "KAgSe", "space_group": "P4/nmm", "property": "Seebeck coefficient against doping and temperature", "of": {"carriers": "holes"}, "method": {"name": "Boltzmann equation at a constant relaxation time, on r²SCAN's bands with spin–orbit coupling and without rVV10", "program": "The DFT code and BoltzTraP2 26.3.1", "known_error": "In our tests on 18 doped crystals with gaps under 1 eV in r²SCAN, it missed 76 measured coefficients by 24 μV/K in the median, and nine in ten by under 100."}, "notes": ["BoltzTraP2 interpolated the bands from 153 k-points that symmetry leaves distinct, and misses further points near the edges by about 1 meV.", "Each mass is that of one parabolic band with as many holes and the same conductivity or Seebeck coefficient. Those are of the holes alone, and count the undoped crystal's own among them.", "While one sign of carrier conducts, the coefficient depends on how the relaxation time changes with energy, and not on its length. The second set of values has scattering in proportion to the density of states, which in doped crystals missed measurements by more, nearly always falling short, and sometimes had the wrong sign.", "Doping only moves the Fermi level in the static crystal's bands, which is crude at 10²¹ per cm³. Phonon drag and polarons are left out, and whether the crystal can be so doped or so heated isn't calculated.", "The remaining notes are on the crystal's structure and ground state.", "A real form can lie above another if it is made at high pressure or temperature. DFT can also misrank two forms, as r²SCAN puts rutile above anatase, and hcp Co above bcc.", "r²SCAN+rVV10 puts Cu's and Ag's filled d levels too high, so such a compound's gap is typically 0.6 to 1.1 eV too narrow, and can close."], "caution": "Some of these results are doubtful; see the notes after them.", "structure": {"origin_choice": 2, "cell": {"a": 4.463, "c": 7.643}, "sites": [["K", "2c", 0.25, 0.25, 0.34], ["Ag", "2a", 0.75, 0.25, 0], ["Se", "2c", 0.25, 0.25, 0.7808]], "relaxed_in": "r²SCAN+rVV10", "starting_structure": "a measured one from the Crystallography Open Database"}, "values": {"net_doping_per_cm3": [1e+18, 1e+19, 1e+20, 1e+21], "seebeck_coefficient_microvolt_per_K": {"300 K": [546, 349, 167, 66], "600 K": [655, 458, 267, 110], "900 K": [480, 514, 321, 142]}, "seebeck_coefficient_with_scattering_by_density_of_states_microvolt_per_K": {"300 K": [486, 291, 117, 42], "600 K": [582, 392, 203, 74], "900 K": [-435, 387, 261, 102]}, "seebeck_coefficient_by_axis_microvolt_per_K": {"a": {"300 K": [546, 349, 167, 66], "600 K": [655, 458, 267, 110], "900 K": [544, 514, 321, 142]}, "c": {"300 K": [466, 271, 117, 109], "600 K": [620, 483, 316, 224], "900 K": [-662, 302, 453, 286]}}, "conductivity_over_relaxation_time_1e18_per_ohm_m_s": {"300 K": [0.03, 0.3, 2.7, 22], "600 K": [0.025, 0.25, 2.4, 22], "900 K": [0.028, 0.23, 2.2, 21]}, "conductivity_over_relaxation_time_by_axis_1e18_per_ohm_m_s": {"a": {"300 K": [0.045, 0.45, 4.1, 33], "600 K": [0.038, 0.37, 3.6, 33], "900 K": [0.04, 0.34, 3.4, 31]}, "c": {"300 K": [0.0002, 0.0019, 0.011, 0.085], "600 K": [0.00012, 0.0012, 0.011, 0.14], "900 K": [0.0045, 0.002, 0.016, 0.23]}}, "undoped_seebeck_coefficient_microvolt_per_K": {"600 K": -501, "900 K": -337}, "undoped_seebeck_coefficient_with_scattering_by_density_of_states_microvolt_per_K": {"600 K": -750, "900 K": -500}, "undoped_seebeck_coefficient_by_axis_microvolt_per_K": {"a": {"600 K": -391, "900 K": -252}, "c": {"600 K": -824, "900 K": -576}}, "undoped_conductivity_over_relaxation_time_1e18_per_ohm_m_s": {"600 K": 0.00085, "900 K": 0.028}, "undoped_conductivity_over_relaxation_time_by_axis_1e18_per_ohm_m_s": {"a": {"600 K": 0.00096, "900 K": 0.031}, "c": {"600 K": 0.00065, "900 K": 0.022}}, "undoped_carriers_of_each_sign_per_cm3": {"600 K": 5600000000000000.0, "900 K": 2e+17}, "fermi_level_below_the_valence_band_top_eV": {"300 K": [-0.1, -0.04, 0.03, 0.18], "600 K": [-0.27, -0.15, -0.02, 0.17], "900 K": [-0.45, -0.27, -0.09, 0.15]}, "conductivity_mass_in_electron_masses": {"300 K": [0.93, 0.94, 1.0, 1.3], "600 K": [1.1, 1.1, 1.2, 1.3], "900 K": [1.2, 1.2, 1.3, 1.4]}, "seebeck_mass_in_electron_masses": {"300 K": [1.5, 1.5, 1.5, 2.2], "600 K": [1.8, 1.8, 1.8, 2.0], "900 K": [1.9, 1.9, 1.9, 1.9]}, "highest_power_factor_over_relaxation_time_1e10_W_per_m_K2_s": {"300 K": 9.9, "600 K": 27, "900 K": 42}, "doping_at_that_power_factor_per_cm3": {"300 K": 8e+20, "600 K": 7e+20, "900 K": 8e+20}, "seebeck_coefficient_at_that_power_factor_microvolt_per_K": {"300 K": 75, "600 K": 129, "900 K": 156}, "with_a_coefficient_of_at_least_100_microvolt_per_K": {"highest_power_factor_over_relaxation_time_1e10_W_per_m_K2_s": {"300 K": 8.5}, "doping_at_that_power_factor_per_cm3": {"300 K": 4e+20}, "seebeck_coefficient_at_that_power_factor_microvolt_per_K": {"300 K": 101}}, "gap_of_these_bands_eV": 0.9}, "ground_state": {"method": "r²SCAN+rVV10", "program": "dft", "energy_above_hull_meV_per_atom": 8, "magnetic_order": "none"}, "notes_on_the_results": {"notes": ["The undoped crystal's own electrons and holes change the coefficient by 10 μV/K or more up to 10¹⁸ per cm³ at 900 K, and the second set's often at heavier doping and lower temperature too. Those values hang on the gap, and on giving electrons and holes the same relaxation time. r²SCAN usually makes a gap too narrow. HSE06 gives these bands a gap of 1.34 eV.", "The bands have a gap of 0.90 eV, against a gap of 0.97 eV without spin–orbit coupling.", "Within 0.3 eV of their top, the valence bands have maxima at Γ (one valley) and at Γ (one valley, 0.12 eV lower).", "The undoped values hang on the gap, and the coefficient above all on the assumption that electrons and holes have the same relaxation time. At 600 K they hold only for a perfect crystal, since a real one's defects can outnumber so few carriers. At 300 K the gap is too wide for the sums to give them.", "The values without an axis are for grains of all orientations side by side. It can conduct under 5% as well along c as it does at best, so the coefficient there is of little use, and a few carriers of the other sign can set it.", "The highest power factor is sought among the dopings of 10¹⁷ to 10²¹ per cm³ that give the coefficient the carriers' own sign, and leave the Fermi level within 0.5 eV of the gap. At 300 K its coefficient is under 100 μV/K in size, so the carriers' own conduction of heat would leave a poor thermoelectric.", "The remaining notes are on the crystal's structure and ground state.", "The crystal lies 8 meV per atom above another structure of this formula, one built by analogy with a form of KCuSe, in space group P6_3/mmc."]}, "run_times": {"this_property": ["r²SCAN single point, 2 runs (6 atoms): 6 s (75 k-points) and 10 s (294 k-points) on 4 vCPUs (AMD EPYC).", "r²SCAN single point with band energies, 4 runs (6 atoms, 150 k-points): from 8 s (bands at 4 k-points) to 16 s (bands at 97 k-points) on 4 vCPUs (AMD EPYC), summing to 41 s.", "r²SCAN+SOC single point with band energies, 3 runs (6 atoms, 128 k-points): from 7 s (bands at 61 k-points) to 13 s (bands at 40 k-points) on 16 vCPUs, summing to 32 s.", "r²SCAN+SOC single point with band energies (6 atoms, 128 k-points, bands at 3 k-points): 20 s on 4 vCPUs (Intel Xeon).", "BoltzTraP2, band interpolation and Boltzmann transport (6 atoms, 5 bands, 153 irreducible k-points): 8 s on 4 vCPUs (AMD EPYC).", "BoltzTraP2, band interpolation and search for valleys (6 atoms, 5 bands, 153 irreducible k-points): 8 s on 4 vCPUs (AMD EPYC).", "Together these used 15 vCPU-minutes."]}}